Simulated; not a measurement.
{"series": "Wet etching of Cd(OH)(H₂O)₂–SH, with 3 further water molecules", "what_changes": "the etchant", "about": "These values are gathered from the members' own records, and the series may have further members that aren't given here. A pair of members is compared in the methods that have both. The methods disagree on it if two put it in opposite orders, each by more than any stated margin, and it's otherwise too close to tell if one is within that margin. Signs are counted likewise. A percentage is null where the mean size is within the margin. Agreement between methods doesn't show that they're right.", "quantities": [{"quantity": "the free-energy barrier at 25 °C, in kJ/mol, as the largest rise from the separate reactants, their complex or an intermediate", "methods_and_checks": ["Each cluster is a free molecule, whose name gives the bond that breaks after a dash, or as atoms 1 and 2 of its SMILES, and one step's rate isn't a film's etch rate. The functionals' values are def2-TZVPD single points by PySCF 2.15.1, in SMD water unless another continuum is named, on B3LYP-D4's structures, which a learned potential proposed, and with B3LYP-D4's vibrations. Any CCSD(T) is Psi4 1.11's DLPNO, with MP2's correction to the basis limit and ωB97M-V's solvation. The separate reactants are the cluster alone, and the etchant with its waters, each at 1 mol/L but for water, which is pure. Every method's barrier is along the path whose top is the lowest found by ωB97M-V, though it may start from a minimum beside that path, and every method's highest free energy is on that same path, which needn't be the lowest by the other methods. These calculations missed their check against measurements. ωB97M-V's barriers are 13 kJ/mol (17%) off on average for molecules in water, and order 49 of 53 clearly different pairs rightly, but its differences are about as far off as the measured ones are large. Against films' etch rates it's 27 kJ/mol (30%) off for Si, Ge and their compounds, and 44 (54%) too low for metals' oxides. It orders only 24 of 35 clear pairs of films rightly, and wrongly makes nitride faster than silica in dilute HF, and Ge slower than Si in H₂O₂.", "A metal starts with at most four neighbours here, fewer than it has in many solids, and so may react far more easily than its film. Its levels include its uptake of water, which is taken to be fast, so they aren't like for like with a nonmetal's. It can take up only the case's own few waters, which it shares with any second metal, so it may still have too few.", {"for": ["OH⁻", "H₃O⁺ (hydrolysis)"], "about": "Water's own path also runs in such a bath, so a barrier above water's doesn't mean that this etchant slows the step."}, {"for": ["HCl", "HBr"], "about": "The etchant's parts start together, and the cost of bringing them together from a dilute bath is left out."}, {"for": ["H₂O₂, as an oxidant"], "about": "In our oxidations by peroxides, ωB97M-V is on average 14 kJ/mol (about 12% of the barrier) above CCSD(T) at 100 highest saddles whose O–O is over 1.7 Å, by up to 49, but on average level with it at 292 shorter ones. So a barrier with a long O–O is probably too high, and its choice between two mechanisms with unlike O–O lengths is unreliable."}, {"for": ["H₂O₂, as an oxidant", "Br₂, as an oxidant"], "about": "The products' complex is the lowest oxidised form that was found, which may lie further steps beyond the last saddle."}], "members": [{"member": "water", "note": "Hydrolysis.", "ωB97M-V": 63.4, "PBE0-D3(BJ)": 69.3, "r²SCAN-D4": 62.2, "LC-ωPBE-D3(BJ)": 62.8, "ωB97M-V in C-PCM": 66.6}, {"member": "OH⁻", "note": "Hydrolysis.", "ωB97M-V": 60.8, "PBE0-D3(BJ)": 61.8, "r²SCAN-D4": 61.6, "LC-ωPBE-D3(BJ)": 59.7, "ωB97M-V in C-PCM": 68.1}, {"member": "H₃O⁺ (hydrolysis)", "note": "Hydrolysis.", "ωB97M-V": 53.2, "PBE0-D3(BJ)": 56.8, "r²SCAN-D4": 52.3, "LC-ωPBE-D3(BJ)": 55.4, "ωB97M-V in C-PCM": 52.5}, {"member": "HF", "note": "Binding first.", "ωB97M-V": 63.9, "PBE0-D3(BJ)": 68.4, "r²SCAN-D4": 60.8, "LC-ωPBE-D3(BJ)": 63.8, "ωB97M-V in C-PCM": 70.1}, {"member": "H₃PO₄", "note": "Direct.", "ωB97M-V": 48.4, "PBE0-D3(BJ)": 58.6, "r²SCAN-D4": 49.0, "LC-ωPBE-D3(BJ)": 51.3, "ωB97M-V in C-PCM": 57.6}, {"member": "HCl", "note": "Binding first. Its zero leaves out the coming together of Cl⁻ and H₃O⁺ from a dilute bath, whose free energy is +22 kJ/mol by ωB97M-V at 1 mol/L, from three waters round each.", "ωB97M-V": 58.1, "PBE0-D3(BJ)": 67.4, "r²SCAN-D4": 58.3, "LC-ωPBE-D3(BJ)": 60.6, "ωB97M-V in C-PCM": 54.1}, {"member": "HBr", "note": "Binding first. Its zero leaves out the coming together of Br⁻ and H₃O⁺ from a dilute bath, whose free energy is +25 kJ/mol by ωB97M-V at 1 mol/L, from three waters round each.", "ωB97M-V": 54.3, "PBE0-D3(BJ)": 62.7, "r²SCAN-D4": 53.8, "LC-ωPBE-D3(BJ)": 56.2, "ωB97M-V in C-PCM": 49.2}, {"member": "H₂O₂, as an oxidant", "note": "Oxidation in several steps. Its record lists a doubt.", "ωB97M-V": 123.7, "PBE0-D3(BJ)": 117.8, "r²SCAN-D4": 68.5, "LC-ωPBE-D3(BJ)": 150.3, "ωB97M-V in C-PCM": 129.0}, {"member": "Br₂, as an oxidant", "note": "Oxidation in several steps.", "ωB97M-V": 37.2, "PBE0-D3(BJ)": 49.5, "r²SCAN-D4": 41.5, "LC-ωPBE-D3(BJ)": 42.4, "ωB97M-V in C-PCM": 35.6}], "agreement": {"margin": 4.0, "all methods": {"on_each_member's_sign": {"agree": 9, "disagree": 0}, "on_each_pair's_order": {"agree": 22, "disagree": 3, "too_close_to_tell": 11}}, "PBE0-D3(BJ) against ωB97M-V": {"on_each_member's_sign": {"agree": 9, "disagree": 0}, "on_each_pair's_order": {"agree": 25, "disagree": 0, "too_close_to_tell": 11}, "mean_difference": 5.48, "mean_absolute_difference_as_percent_of_the_mean_size": 10.9, "mean_absolute_difference_in_changes_between_members_as_percent_of_their_mean_size": 27.6}, "r²SCAN-D4 against ωB97M-V": {"on_each_member's_sign": {"agree": 9, "disagree": 0}, "on_each_pair's_order": {"agree": 27, "disagree": 0, "too_close_to_tell": 9}, "mean_difference": -6.11, "mean_absolute_difference_as_percent_of_the_mean_size": 11.9, "mean_absolute_difference_in_changes_between_members_as_percent_of_their_mean_size": 60.7}, "LC-ωPBE-D3(BJ) against ωB97M-V": {"on_each_member's_sign": {"agree": 9, "disagree": 0}, "on_each_pair's_order": {"agree": 27, "disagree": 0, "too_close_to_tell": 9}, "mean_difference": 4.39, "mean_absolute_difference_as_percent_of_the_mean_size": 7.7, "mean_absolute_difference_in_changes_between_members_as_percent_of_their_mean_size": 32.1}, "ωB97M-V in C-PCM against ωB97M-V": {"on_each_member's_sign": {"agree": 9, "disagree": 0}, "on_each_pair's_order": {"agree": 26, "disagree": 2, "too_close_to_tell": 8}, "mean_difference": 2.2, "mean_absolute_difference_as_percent_of_the_mean_size": 7.6, "mean_absolute_difference_in_changes_between_members_as_percent_of_their_mean_size": 26.9}}}, {"quantity": "the path's highest free energy above the separate reactants at 25 °C, in kJ/mol", "methods_and_checks": ["Each cluster is a free molecule, whose name gives the bond that breaks after a dash, or as atoms 1 and 2 of its SMILES, and one step's rate isn't a film's etch rate. The functionals' values are def2-TZVPD single points by PySCF 2.15.1, in SMD water unless another continuum is named, on B3LYP-D4's structures, which a learned potential proposed, and with B3LYP-D4's vibrations. Any CCSD(T) is Psi4 1.11's DLPNO, with MP2's correction to the basis limit and ωB97M-V's solvation. The separate reactants are the cluster alone, and the etchant with its waters, each at 1 mol/L but for water, which is pure. Every method's barrier is along the path whose top is the lowest found by ωB97M-V, though it may start from a minimum beside that path, and every method's highest free energy is on that same path, which needn't be the lowest by the other methods. These calculations missed their check against measurements. ωB97M-V's barriers are 13 kJ/mol (17%) off on average for molecules in water, and order 49 of 53 clearly different pairs rightly, but its differences are about as far off as the measured ones are large. Against films' etch rates it's 27 kJ/mol (30%) off for Si, Ge and their compounds, and 44 (54%) too low for metals' oxides. It orders only 24 of 35 clear pairs of films rightly, and wrongly makes nitride faster than silica in dilute HF, and Ge slower than Si in H₂O₂.", "A metal starts with at most four neighbours here, fewer than it has in many solids, and so may react far more easily than its film. Its levels include its uptake of water, which is taken to be fast, so they aren't like for like with a nonmetal's. It can take up only the case's own few waters, which it shares with any second metal, so it may still have too few.", {"for": ["OH⁻", "H₃O⁺ (hydrolysis)"], "about": "Water's own path also runs in such a bath, so a barrier above water's doesn't mean that this etchant slows the step."}, {"for": ["HCl", "HBr"], "about": "The etchant's parts start together, and the cost of bringing them together from a dilute bath is left out."}, {"for": ["H₂O₂, as an oxidant"], "about": "In our oxidations by peroxides, ωB97M-V is on average 14 kJ/mol (about 12% of the barrier) above CCSD(T) at 100 highest saddles whose O–O is over 1.7 Å, by up to 49, but on average level with it at 292 shorter ones. So a barrier with a long O–O is probably too high, and its choice between two mechanisms with unlike O–O lengths is unreliable."}, {"for": ["H₂O₂, as an oxidant", "Br₂, as an oxidant"], "about": "The products' complex is the lowest oxidised form that was found, which may lie further steps beyond the last saddle."}], "members": [{"member": "water", "ωB97M-V": 58.6, "PBE0-D3(BJ)": 57.2, "r²SCAN-D4": 46.9, "LC-ωPBE-D3(BJ)": 60.9, "ωB97M-V in C-PCM": 46.5}, {"member": "OH⁻", "ωB97M-V": 44.3, "PBE0-D3(BJ)": 42.0, "r²SCAN-D4": 35.5, "LC-ωPBE-D3(BJ)": 50.4, "ωB97M-V in C-PCM": 24.4}, {"member": "H₃O⁺ (hydrolysis)", "ωB97M-V": 1.5, "PBE0-D3(BJ)": 14.8, "r²SCAN-D4": 3.6, "LC-ωPBE-D3(BJ)": 11.7, "ωB97M-V in C-PCM": -14.5}, {"member": "HF", "ωB97M-V": 22.8, "PBE0-D3(BJ)": 27.4, "r²SCAN-D4": 17.3, "LC-ωPBE-D3(BJ)": 27.1, "ωB97M-V in C-PCM": 16.1}, {"member": "H₃PO₄", "ωB97M-V": -7.7, "PBE0-D3(BJ)": 3.1, "r²SCAN-D4": -10.9, "LC-ωPBE-D3(BJ)": -1.1, "ωB97M-V in C-PCM": -11.5}, {"member": "HCl", "ωB97M-V": -31.7, "PBE0-D3(BJ)": -22.3, "r²SCAN-D4": -25.9, "LC-ωPBE-D3(BJ)": -24.8, "ωB97M-V in C-PCM": -47.3}, {"member": "HBr", "ωB97M-V": -37.2, "PBE0-D3(BJ)": -30.3, "r²SCAN-D4": -33.0, "LC-ωPBE-D3(BJ)": -31.7, "ωB97M-V in C-PCM": -54.4}, {"member": "H₂O₂, as an oxidant", "ωB97M-V": 120.0, "PBE0-D3(BJ)": 105.1, "r²SCAN-D4": 52.7, "LC-ωPBE-D3(BJ)": 149.3, "ωB97M-V in C-PCM": 112.0}, {"member": "Br₂, as an oxidant", "ωB97M-V": 10.4, "PBE0-D3(BJ)": 5.4, "r²SCAN-D4": 6.7, "LC-ωPBE-D3(BJ)": 7.4, "ωB97M-V in C-PCM": -6.3}], "agreement": {"margin": 4.0, "all methods": {"on_each_member's_sign": {"agree": 6, "disagree": 2, "too_close_to_tell": 1}, "on_each_pair's_order": {"agree": 33, "disagree": 1, "too_close_to_tell": 2}}, "PBE0-D3(BJ) against ωB97M-V": {"on_each_member's_sign": {"agree": 7, "disagree": 0, "too_close_to_tell": 2}, "on_each_pair's_order": {"agree": 34, "disagree": 1, "too_close_to_tell": 1}, "mean_difference": 2.38, "mean_absolute_difference_as_percent_of_the_mean_size": 20.5, "mean_absolute_difference_in_changes_between_members_as_percent_of_their_mean_size": 18.7}, "r²SCAN-D4 against ωB97M-V": {"on_each_member's_sign": {"agree": 8, "disagree": 0, "too_close_to_tell": 1}, "on_each_pair's_order": {"agree": 35, "disagree": 0, "too_close_to_tell": 1}, "mean_difference": -9.79, "mean_absolute_difference_as_percent_of_the_mean_size": 33.6, "mean_absolute_difference_in_changes_between_members_as_percent_of_their_mean_size": 35.5}, "LC-ωPBE-D3(BJ) against ωB97M-V": {"on_each_member's_sign": {"agree": 7, "disagree": 0, "too_close_to_tell": 2}, "on_each_pair's_order": {"agree": 35, "disagree": 1}, "mean_difference": 7.58, "mean_absolute_difference_as_percent_of_the_mean_size": 22.2, "mean_absolute_difference_in_changes_between_members_as_percent_of_their_mean_size": 15.5}, "ωB97M-V in C-PCM against ωB97M-V": {"on_each_member's_sign": {"agree": 7, "disagree": 1, "too_close_to_tell": 1}, "on_each_pair's_order": {"agree": 35, "disagree": 0, "too_close_to_tell": 1}, "mean_difference": -12.9, "mean_absolute_difference_as_percent_of_the_mean_size": 34.7, "mean_absolute_difference_in_changes_between_members_as_percent_of_their_mean_size": 11.4}}}, {"quantity": "the free energy of the whole reaction with the neutral reagent, between separate molecules with no explicit water at 25 °C, in kJ/mol", "methods_and_checks": ["Each cluster is a free molecule, whose name gives the bond that breaks after a dash, or as atoms 1 and 2 of its SMILES, and one step's rate isn't a film's etch rate. The functionals' values are def2-TZVPD single points by PySCF 2.15.1, in SMD water unless another continuum is named, on B3LYP-D4's structures, which a learned potential proposed, and with B3LYP-D4's vibrations. Any CCSD(T) is Psi4 1.11's DLPNO, with MP2's correction to the basis limit and ωB97M-V's solvation. The separate reactants are the cluster alone, and the etchant with its waters, each at 1 mol/L but for water, which is pure.", "Against eight measured equilibria, ωB97M-V's net reactions are 28 kJ/mol (109%) too favourable for the four in which HF replaces a borate's OH, and 6 (47%) off on average for the rest.", {"for": ["HF"], "about": "Against the NBS tables (Wagman et al., J. Phys. Chem. Ref. Data 11, Suppl. 2, 1982), ωB97M-V in SMD hydrates a lone HF 14 kJ/mol (43%) too weakly, and a water 4 kJ/mol (16%) too strongly, which by itself makes the side with HF too high."}], "members": [{"member": "water", "ωB97M-V": 68.5, "PBE0-D3(BJ)": 75.3, "r²SCAN-D4": 68.2, "LC-ωPBE-D3(BJ)": 67.4, "CCSD(T)": 67.7, "ωB97M-V in C-PCM": 73.2}, {"member": "HF", "ωB97M-V": 23.5, "PBE0-D3(BJ)": 32.6, "r²SCAN-D4": 24.7, "LC-ωPBE-D3(BJ)": 18.9, "CCSD(T)": 27.2, "ωB97M-V in C-PCM": 28.2}, {"member": "H₃PO₄", "note": "The form of O=P(O)(O)[O][Cd]([OH])(<-[OH2])<-[OH2] that is used has O(P) and OH₂(Cd) in place of the named form's OH(Cd) and OH(P), since none was found that is clearly lower by ωB97M-V.", "ωB97M-V": -9.9, "PBE0-D3(BJ)": -5.1, "r²SCAN-D4": -7.9, "LC-ωPBE-D3(BJ)": -16.0, "CCSD(T)": -6.9, "ωB97M-V in C-PCM": 10.8}, {"member": "HCl", "ωB97M-V": -46.6, "PBE0-D3(BJ)": -42.0, "r²SCAN-D4": -43.5, "LC-ωPBE-D3(BJ)": -46.0, "CCSD(T)": -45.4, "ωB97M-V in C-PCM": -44.9}, {"member": "HBr", "ωB97M-V": -65.8, "PBE0-D3(BJ)": -62.7, "r²SCAN-D4": -62.3, "LC-ωPBE-D3(BJ)": -65.6, "CCSD(T)": -65.5, "ωB97M-V in C-PCM": -63.9}, {"member": "Br₂, as an oxidant", "ωB97M-V": -94.4, "PBE0-D3(BJ)": -91.1, "r²SCAN-D4": -91.1, "LC-ωPBE-D3(BJ)": -95.5, "CCSD(T)": -91.4, "ωB97M-V in C-PCM": -92.8}], "agreement": {"margin": 4.0, "all methods": {"on_each_member's_sign": {"agree": 5, "disagree": 1}, "on_each_pair's_order": {"agree": 15, "disagree": 0}}, "PBE0-D3(BJ) against ωB97M-V": {"on_each_member's_sign": {"agree": 6, "disagree": 0}, "on_each_pair's_order": {"agree": 15, "disagree": 0}, "mean_difference": 5.28, "mean_absolute_difference_as_percent_of_the_mean_size": 10.3, "mean_absolute_difference_in_changes_between_members_as_percent_of_their_mean_size": 3.6}, "r²SCAN-D4 against ωB97M-V": {"on_each_member's_sign": {"agree": 6, "disagree": 0}, "on_each_pair's_order": {"agree": 15, "disagree": 0}, "mean_difference": 2.13, "mean_absolute_difference_as_percent_of_the_mean_size": 4.3, "mean_absolute_difference_in_changes_between_members_as_percent_of_their_mean_size": 2.4}, "LC-ωPBE-D3(BJ) against ωB97M-V": {"on_each_member's_sign": {"agree": 6, "disagree": 0}, "on_each_pair's_order": {"agree": 15, "disagree": 0}, "mean_difference": -2.02, "mean_absolute_difference_as_percent_of_the_mean_size": 4.4, "mean_absolute_difference_in_changes_between_members_as_percent_of_their_mean_size": 4.3}, "CCSD(T) against ωB97M-V": {"on_each_member's_sign": {"agree": 6, "disagree": 0}, "on_each_pair's_order": {"agree": 15, "disagree": 0}, "mean_difference": 1.73, "mean_absolute_difference_as_percent_of_the_mean_size": 3.9, "mean_absolute_difference_in_changes_between_members_as_percent_of_their_mean_size": 2.9}, "ωB97M-V in C-PCM against ωB97M-V": {"on_each_member's_sign": {"agree": 5, "disagree": 1}, "on_each_pair's_order": {"agree": 15, "disagree": 0}, "mean_difference": 5.88, "mean_absolute_difference_as_percent_of_the_mean_size": 11.4, "mean_absolute_difference_in_changes_between_members_as_percent_of_their_mean_size": 9.6}}}]}